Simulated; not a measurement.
{"film": "amorphous In–Ga–Zn oxide (In:Ga:Zn = 1:1:4)", "defect": "one added O", "series": "Added O atoms in amorphous In–Ga–Zn oxide (In:Ga:Zn = 1:1:4), from site to site", "method": "Plane-wave PAW DFT in our DFT code, at the one k-point (¼, ¼, ¼) and at the film's own fixed lattice. r²SCAN found the structures, with the middle of a smooth cutoff at 330 eV in the searches and then at 540 eV. HSE06, DD-PBE0 and HISS are single points at those structures, at 510 eV. DD-PBE0 has 1/ε∞ = 0.272 of exact exchange, by the film's calculated ε∞, and HISS is a double range-separated hybrid. An even number of electrons was relaxed without spin, and then tested for a lower magnetic state in r²SCAN, but in the hybrids only at a peroxide's saddles with a narrow gap. \"HSE06, relaxed\" is no single point, but has each structure converged again in HSE06. At each charge DFT relaxed starting structures about the site. Where a first round of those gave a form of the wanted sort, with an even number of electrons, a learned potential proposed more. The lowest form of that sort was taken, which needn't be the lowest in the cell. Where hops were searched, it then settled, step by step, into any lower minimum that it reaches with its charge kept, either over less than 0.2 eV or, if that minimum is no hop away, by a way no higher than its lowest hop. The film wasn't annealed about it. At −2 the added O is an oxide ion like the rest, and is taken to be the one that is left over when all O are matched to the perfect film's sites by the least movement. At 0 two O are bonded, as a peroxide. The first starts lay within about 3.5 Å of the chosen O, and were followed wherever they relaxed to. The charge −1, which has one hole within 4.2 Å of the added O, was searched from their forms. A single hole counts as trapped if two atoms have at least 0.45 of its spin in r²SCAN, by Hirshfeld's moments. r²SCAN tends to spread a hole, and to distort the film too little about it. It may find none where a hybrid would, and the hybrids' single points may bind one too weakly. That, or a missed form, would make the correlation energy U too low. So a hole was also relaxed in HSE06 directly, with the metals pushed back from one O near the defect, and the spin set there. It began from r²SCAN's lowest minimum, or from the form with no hole, and r²SCAN's starts may include its result. In \"HSE06, relaxed\", levels and comparisons between sites take the lower of the two forms, unless that hole went over 4.2 Å away. Where it's over 0.1 eV the lower, those comparisons leave out the other methods' values that involve this charge, as a film's means always do. They leave out those values in every method where HSE06's hole didn't stay at the defect, and r²SCAN's lies over 0.2 eV above one that spread or went elsewhere. A formation energy has the Fermi level at the same method's conduction edge, counts O from ½O₂ at rest, and has Kumagai and Oba's correction for a charge's images. A level (q/q′) is the Fermi level at which those charges' lowest forms tie. Unless they say otherwise, levels are counted from the same method's conduction edge in the perfect cell, with its atoms at rest, so a positive one is in the band. The valence edge is that cell's highest filled level, and a level under it means that the holes would rather be in the band. Two charges' forms may lie at different places, and what is calculated from both then includes the energy of that move. The edges are from a 2×2×2 mesh through Γ. Electrons that spread over more than a quarter of the atoms are the band's, and give no value. Atoms' charges and spins, lengths and harmonic wavenumbers are r²SCAN's, the last with all but the defect's own atoms held. A free energy adds the ideal gases, those atoms' modes and an O₂'s spin states, less the chosen O's three modes for each O of the film that those atoms include or replace, and no other change in the film's vibrations or edges. To see whether the glass itself had relaxed, each of r²SCAN's forms was undone and relaxed, which can miss a gain. A form one hop away wasn't, and may include one. It's the end of a hop that was recorded, and others may end lower. In, Ga and Zn count as bonded to O, F or N within 2.65, 2.35 and 2.5 Å, and to Cl within 0.35 more. Two anions are bonded within 2.1 Å, or 2.3 with Cl. A metal's count of O leaves out an added O₂. Its bond to O is broken or made if it passes that length by 0.15 Å on both sides. Coordinates are in Å from the middle of the defect's anions, or from the O that has most of a lone hole, as are a form's distances to the chosen site and to other forms. The film's change leaves out any atom that is added or taken out, with its bonds.", "film's_making": "The film is modelled by 6 cubic, periodic and stoichiometric cells of 156 atoms, with no surface and no hydrogen of their own. A learned potential cooled each from a melt, at 10 K/ps from 1,900 to 700 K, at no pressure. 2 more of this film's cells were dropped for beginning to crystallise. r²SCAN relaxed the cells to zero pressure, though a cube keeps a shear stress of about 1 GPa, and aged them: it put a vacancy (neutral, and +2) or a proton at each O, or a hydride beside each metal atom, relaxed, undid that and relaxed again, and kept any form that was over 0.04 eV lower with no O–O or metal–metal bond. A wider search can still find lower ones. A sputtered or ALD film isn't made so, and its structure may differ.", "known_errors": "At 30 sites of ten such defects in three compositions, r²SCAN's search was repeated with up to twice the starts and other random shakes. Of their 55 forms, 51 kept their energy within 0.05 eV. The other four differed by 0.3 to 0.5 eV (20 to 35% of r²SCAN's mean gap), two each way, so a search can miss a lower form. In cells four times as large, relaxed again in r²SCAN at the lower cutoff and with no new search, 55 formation energies moved by 0.13 eV, and 39 levels by 0.12 (root mean squares; both about 9% of that gap). Those of charged added O, of two holes and of two trapped electrons moved by up to 0.5. At the same structures, 16 r²SCAN levels differed in VASP by 0.04 eV, and 47 formation energies by 0.08 (root mean squares; 3 and 6% of that gap). From each method's conduction edge, 27 two-electron levels of added O, and of N, F or Cl in an O's place, lay on average 0.60 eV higher in r²SCAN than in the RPA with G₀W₀'s edge, and 0.42 higher in HSE06 (20 and 14% of G₀W₀'s gap). DD-PBE0's and HISS's differed from the RPA's by 2 and 4% of it (root mean squares).", "lab_check": "No energy or level of this defect in an amorphous film was compared with a measurement, so those and their trends with composition are unchecked. We found no sound measured energy of a peroxide of In, Ga or Zn. In crystals, the enthalpies of making Li₂O₂, SrO₂ and BaO₂ from their metals' oxides and O₂ were compared with measured ones, at 298 K and with r²SCAN's harmonic modes. HSE06's were too high by 0.29 eV for each added O (a root mean square; 49% of their size), which misses our bar of 0.2 eV, DD-PBE0's by 49%, HISS's by 41% and r²SCAN's by 27%. HSE06's changes between metals were off by 17% of the measured changes, within our bar of 50%. HSE06's gap of amorphous InGaZnO₄ is 21% under measured ones, and DD-PBE0's and HISS's are 8 to 9% over.", "cell": {"atoms": "In12 Ga12 Zn48 O84", "side_Å": 12.51, "film's_density_g/cm³": 5.7}, "site": "cell 6, site 118, an O that was chosen at random, apart from its cell's others", "cell's_gap_eV": {"r²SCAN": 1.17, "HSE06": 2.35, "DD-PBE0": 3.26, "HISS": 3.24, "HSE06, relaxed": 2.42}, "calculated_static_permittivity_in_the_correction": 12.2, "charges": [{"charge": "0", "starting_structures": "48", "it_is": "a peroxide ion", "bonds": ["O–O at 1.467 Å"], "its_anions": [{"atom": "O", "its_metals_(and_how_many_O_each_has)": "Zn at 1.94 Å (5 O), Zn at 2.02 Å (4 O), Zn at 2.26 Å (5 O)", "Bader_charge_e": -0.68}, {"atom": "O", "its_metals_(and_how_many_O_each_has)": "In at 2.11 Å (6 O), In at 2.19 Å (5 O)", "Bader_charge_e": -0.71}], "from_the_chosen_site_Å": 3.25, "film's_change": {"furthest_move": "Ga by 0.70 Å", "move_over_0.5_Å": "1 Ga, 1 Zn and 1 O", "bonds_broken": "1 Ga–O and 3 Zn–O", "bonds_made": "1 Ga–O and 1 Zn–O"}, "atoms_within_3.5_Å_xyz": "O 0.03 -0.08 0.73; O -0.03 0.08 -0.73; Zn -1.82 0.69 1.01; Zn 0.58 -1.88 1.22; In 1.08 1.64 -1.62; Zn 0.95 1.70 1.78; O 0.56 -2.57 -0.64; In -0.13 -1.41 -2.33; O 2.24 1.61 0.32; O -0.93 2.39 1.31; O -2.84 0.51 -0.65; O -1.84 -2.26 1.00; O -0.84 2.59 -1.85; Zn -3.01 -1.38 -0.41; O 0.59 0.29 -3.33; O 2.62 -1.61 1.57; O 0.95 0.45 3.31; In 3.47 -0.20 0.24; O 2.97 -0.15 -1.81", "its_own_atoms'_wavenumbers_cm⁻¹": [909, 549, 484, 352, 270, 240], "formation_energy_eV": {"r²SCAN": 0.55, "HSE06": 0.68, "DD-PBE0": 0.63, "HISS": 0.37, "HSE06, relaxed": 0.67}, "to_add_for_a_free_energy_eV": {"against": "0.2 bar of O₂"}}, {"charge": "−1", "starting_structures": "7", "its_anions": [{"atom": "O", "its_metals_(and_how_many_O_each_has)": "Ga at 1.89 Å (4 O), Zn at 1.95 Å (5 O), Zn at 1.95 Å (4 O)", "Bader_charge_e": -1.14, "spin": 0.28}], "atoms_with_at_least_0.1_of_the_hole's_spin": [{"atom": "O", "its_metals_(and_how_many_O_each_has)": "Ga at 1.89 Å (4 O), Zn at 1.95 Å (5 O), Zn at 1.95 Å (4 O)", "Bader_charge_e": -1.14, "spin": 0.28, "is_the_defect's_own_atom": true}, {"atom": "O", "its_metals_(and_how_many_O_each_has)": "Ga at 1.85 Å (4 O), Zn at 1.96 Å (4 O), Zn at 2.00 Å (5 O), Zn at 2.31 Å (5 O)", "Bader_charge_e": -1.22, "spin": 0.18, "from_the_first_Å": 2.55, "is_the_defect's_own_atom": false}, {"atom": "O", "its_metals_(and_how_many_O_each_has)": "Ga at 1.82 Å (4 O), Zn at 1.96 Å (5 O), Zn at 2.05 Å (5 O)", "Bader_charge_e": -1.22, "spin": 0.13, "from_the_first_Å": 2.74, "is_the_defect's_own_atom": false}, {"atom": "Zn", "Bader_charge_e": 1.43, "spin": 0.12, "from_the_first_Å": 1.95, "is_the_defect's_own_atom": false}], "from_the_chosen_site_Å": 3.56, "film's_change": {"furthest_move": "Ga by 0.91 Å", "move_over_0.5_Å": "1 Ga and 1 O", "bonds_broken": "1 Ga–O and 1 Zn–O", "bonds_made": "1 Zn–O"}, "atoms_within_3.5_Å_xyz": "O 0.00 0.00 0.00; Ga 0.02 -0.46 1.83; Zn -1.85 -0.50 -0.36; Zn 0.42 1.55 -1.12; O -1.78 -0.86 1.60; O -1.44 -0.50 -2.28; O 1.56 -1.62 -1.79; O 0.97 0.93 2.56; O 2.08 2.14 -0.19; Ga -0.15 -1.77 -2.48; O 0.65 -2.13 2.38; O 0.71 1.14 -3.05; O -3.22 0.89 -0.52; O -0.75 3.13 -1.31", "formation_energy_eV": {"r²SCAN": 0.25, "HSE06": 0.74, "DD-PBE0": 0.41, "HISS": 0.54, "HSE06, relaxed": 0.52}, "of_which_the_images'_correction_in_r²SCAN_eV": 0.12, "the_hole_as_it_relaxed_in_HSE06_directly,_with_that_method's_lengths_and_spins": {"its_anions": [{"atom": "O", "its_metals_(and_how_many_O_each_has)": "Ga at 1.93 Å (4 O), Zn at 2.01 Å (4 O), Zn at 2.22 Å (5 O)", "spin": 0.6}], "atoms_with_at_least_0.1_of_the_hole's_spin": [{"atom": "O", "its_metals_(and_how_many_O_each_has)": "Ga at 1.93 Å (4 O), Zn at 2.01 Å (4 O), Zn at 2.22 Å (5 O)", "spin": 0.6, "is_the_defect's_own_atom": true}, {"atom": "O", "its_metals_(and_how_many_O_each_has)": "Ga at 1.87 Å (4 O), Zn at 1.94 Å (4 O), In at 2.28 Å (6 O)", "spin": 0.27, "from_the_first_Å": 2.29, "is_the_defect's_own_atom": false}], "from_the_chosen_site_Å": 3.44, "from_the_other_charges'_forms_Å": {"0": 5.7, "−2": 0.2}, "film's_change": {"furthest_move": "Ga by 1.01 Å", "move_over_0.5_Å": "1 Ga and 1 O", "bonds_broken": "1 Ga–O and 1 Zn–O"}, "formation_energy_eV": {"HSE06, relaxed": 0.59}}}, {"charge": "−2", "starting_structures": "39", "it_is": "an oxide ion", "its_anions": [{"atom": "O", "its_metals_(and_how_many_O_each_has)": "Ga at 1.86 Å (4 O), Zn at 1.92 Å (4 O), Zn at 1.95 Å (5 O)", "Bader_charge_e": -1.3}], "from_the_chosen_site_Å": 3.44, "film's_change": {"furthest_move": "O by 1.19 Å", "move_over_0.5_Å": "2 O, 1 Ga, 2 Zn and 1 In", "bonds_broken": "1 In–O, 1 Ga–O and 4 Zn–O", "bonds_made": "1 In–O and 2 Zn–O"}, "atoms_within_3.5_Å_xyz": "O 0.00 0.00 0.00; Ga 0.03 -0.42 1.81; Zn 0.48 1.62 -0.91; Zn -1.88 -0.35 -0.36; O -1.76 -0.78 1.81; O 1.64 -1.57 -1.63; Ga -0.08 -1.67 -2.27; O -1.47 -0.47 -2.44; O 0.94 0.99 2.61; O 2.13 2.26 -0.02; O 0.86 1.27 -2.85; O 0.66 -2.07 2.49; O -3.26 0.99 -0.43; O -0.70 3.21 -1.12", "its_own_atoms'_wavenumbers_cm⁻¹": [628, 473, 295], "highest_filled_Kohn–Sham_level,_where_it's_over_the_valence_edge_and_lies_at_the_defect,_from_the_conduction_edge_eV": {"r²SCAN": -0.76, "HSE06": -1.92, "DD-PBE0": -2.83, "HISS": -2.83, "HSE06, relaxed": -2.02}, "formation_energy_eV": {"r²SCAN": -0.62, "HSE06": -0.86, "DD-PBE0": -1.64, "HISS": -1.77, "HSE06, relaxed": -0.97}, "of_which_the_images'_correction_in_r²SCAN_eV": 0.43, "to_add_for_a_free_energy_eV": {"against": "0.2 bar of O₂"}}], "between_the_charges'_forms_in_r²SCAN_Å": {"0 and −1": 5.7, "0 and −2": 5.6, "−1 and −2": 0.2}, "levels_from_the_conduction_edge_eV": {"(0/−2)": {"r²SCAN": -0.59, "HSE06": -0.77, "DD-PBE0": -1.14, "HISS": -1.07, "HSE06, relaxed": -0.82}, "(0/−1)": {"r²SCAN": -0.3, "HSE06": 0.06, "DD-PBE0": -0.22, "HISS": 0.17, "HSE06, relaxed": -0.15}, "(−1/−2)": {"r²SCAN": -0.87, "HSE06": -1.6, "DD-PBE0": -2.05, "HISS": -2.31, "HSE06, relaxed": -1.48}}, "those_levels_over_the_valence_edge_eV": {"(0/−2)": {"r²SCAN": 0.58, "HSE06": 1.58, "DD-PBE0": 2.12, "HISS": 2.17, "HSE06, relaxed": 1.61}, "(0/−1)": {"r²SCAN": 0.87, "HSE06": 2.42, "DD-PBE0": 3.04, "HISS": 3.41, "HSE06, relaxed": 2.27}, "(−1/−2)": {"r²SCAN": 0.29, "HSE06": 0.75, "DD-PBE0": 1.21, "HISS": 0.93, "HSE06, relaxed": 0.94}}, "correlation_energy_U,_the_second_electron's_level_less_the_first's_eV": {"r²SCAN": -0.57, "HSE06": -1.66, "DD-PBE0": -1.83, "HISS": -2.47, "HSE06, relaxed": -1.33}, "stablest_of_these_charges_at_the_conduction_edge,_before_any_hop": {"r²SCAN": "−2", "HSE06": "−2", "DD-PBE0": "−2", "HISS": "−2", "HSE06, relaxed": "−2"}, "those_methods_agree_on_it": true, "note_on_the_runs": "A run of rough relaxations has up to four, with the time of all and the steps of the longest.", "run_times": ["rough r²SCAN relaxations of a search, in our DFT code, 35 runs (156 to 157 atoms): 109 to 1,536 s each on 4 vCPUs (AMD EPYC, Intel Xeon).", "relaxations with a learned potential, and not DFT, 2 runs (157 atoms): 5 to 7 s each on one shared H100.", "r²SCAN relaxation and single point, in our DFT code, 3 runs (157 atoms): 285 to 1,466 s each on 8 vCPUs (Intel Xeon).", "single points in HSE06, DD-PBE0, HISS, with the search for lower states, in our DFT code, 3 runs (157 atoms): 42 to 136 s each on one H100.", "HSE06 relaxation and single point, in our DFT code, 4 runs (157 atoms): 22 to 115 s each on one H100.", "r²SCAN force constants by finite differences, in our DFT code, 3 runs (156 to 157 atoms): 232 to 658 s each on 8 vCPUs (AMD EPYC, Intel Xeon).", "the molecule O₂ in each method, in our DFT code (2 atoms): 50 s on one H200.", "r²SCAN relaxation and single point, in our DFT code (156 atoms): 14 s on one H200.", "single points in HSE06, DD-PBE0, HISS, with the search for lower states, in our DFT code (156 atoms): 43 s on one H200.", "HSE06 relaxation and single point, in our DFT code (156 atoms): 23 s on one H200.", "single points in r²SCAN, HSE06, DD-PBE0, HISS, with the search for lower states, in our DFT code (156 atoms): 92 s on one H200.", "single points in HSE06, with the search for lower states, in our DFT code (156 atoms): 33 s on one H200."]}